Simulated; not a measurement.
{"formula": "Cs2Sc2UTe6", "space_group": "C2/m", "property": "Bader charges", "method": {"name": "r²SCAN+rVV10, with Bader's analysis of the density", "program": "our DFT code", "known_error": "In our tests on over 100 crystals, our DFT code's and VASP's mean charges of an element differed by 0.01 e in the median, and by about 0.3 e at most, in perchlorates, where our DFT code's match a calculation with all the electrons."}, "notes": ["A Bader charge is not an oxidation state: in a salt it's usually smaller, and in an alloy it also counts how the atoms share the space.", "Our own script averages the atoms' charges, and gives any maximum of the density on a bond between two like atoms of a non-metal or metalloid to those atoms.", "The values leave out spin–orbit coupling.", "The remaining notes are on the crystal's structure and ground state.", "A partly filled 5f shell has several states in r²SCAN, and a calculation can end in one that is up to 0.1 eV per atom above the lowest, with another gap and another ranking of the magnetic orders.", "The ground state's moments on uranium are the spins alone, without the orbital moments that spin–orbit coupling brings. The real moments on uranium, and their order, may be quite different, or they may vanish.", "Spin–orbit coupling, which is left out, splits the 5f bands of uranium, and may change the band gap markedly.", "With moments on an open 5f shell, the gap in r²SCAN+rVV10 was typically one to two thirds of HSE06's in our tests, both without spin–orbit coupling, which may narrow them.", "r²SCAN+rVV10 can choose the wrong magnetic order, or give one to a crystal that really has none."], "caution": "The crystal's structure or ground state is in some doubt; see the notes after the results.", "values": {"mean_charges_e": {"Cs": 0.78, "Sc": 1.71, "U": 1.8, "Te": -1.13}, "mean_basin_volumes_Å3": {"Cs": 40.0, "Sc": 12.0, "U": 22.6, "Te": 47.3}}, "structure": {"cell": {"a": 7.45, "b": 12.844, "c": 9.339, "beta": 104.75}, "sites": [["Cs", "4g", 0, 0.1638, 0], ["Sc", "4h", 0, 0.3331, 0.5], ["U", "2c", 0, 0, 0.5], ["Te", "4i", 0.2881, 0, 0.3149], ["Te", "8j", 0.2341, 0.1706, 0.685]], "relaxed_in": "r²SCAN+rVV10", "starting_structure": "a calculated one from the Alexandria database"}, "ground_state": {"method": "r²SCAN+rVV10", "program": "our DFT code", "energy_above_hull_meV_per_atom": 8, "magnetic_order": "antiferromagnetic", "kind_of_order_is_decided_in_this_method": false}, "notes_on_the_results": {"notes": ["The basins leave out 5% of the cell, where the density is under 0.001 electrons per bohr³.", "The remaining notes are on the crystal's structure and ground state.", "The magnetic order is undecided, since the orders that were compared may have ended in different structures or states."]}, "run_times": {"this_property": ["Our DFT code, r²SCAN+rVV10 single point with Bader charges (22 atoms, 48 k-points, spin-polarised): 9.2 min on 16 vCPUs (Intel Xeon)."]}}